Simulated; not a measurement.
{"material": "amorphous SiO₂/largely crystalline HfO₂ with an oxide layer of Ba, at 3.6×10¹⁴ cations/cm²", "family": "thinner and thicker dipole layers between amorphous silica and largely crystalline hafnia", "design": {"dopant": "Ba", "codopant": null, "share": 50, "cations": 4}, "added_cations_1e14_per_cm2": {"Ba": 3.63}, "method": "Learned potentials made this structure. NEP89 quenched the two films, and PET-MAD relaxed them, and then, with every mass set to 25 u, melted the middle of the stack at 5000 K, held it at 3200 K for 4.5 ps, cooled it to 1400 K in 9 ps and then to 100 K, and relaxed it. r²SCAN at 500 eV (PAW, Γ point, dipole correction) then relaxed it for up to 12 steps, towards 0.12 eV/Å. Atoms tagged 0 stayed where the potentials put them, and those tagged 2 moved as one body. The undoped stacks' and crystalline oxides' values were calculated beforehand in the DFT code, with the same PAW files. A threshold shift is the vacuum step of a blank, which is the same stack with a layer of HfO₂, less this stack's. The blank's layer has as many cations as this one. What HSE06 adds to the blank is taken from a blank with eight. No cell was tested for whether bonds still join the silica to the hafnia.", "check_against_measurements": "At this dose the method failed its check. With La, Al and Y, mean shifts from the blank were 0.165 V off, where predicting no shift gives 0.166, though the three came out in the measured order. From the stack with no layer, which wasn't the check's zero, they were 0.05 V off. The measured values were interpolated or scaled from other doses, and the other elements and quantities are unchecked at this one. No measured shift was compared for Ba.", "limits": "There is no silicon channel, gate metal or fixed charge, and the layer was put at the interface by hand. The potentials have no explicit long-range electrostatics. PET-MAD's energies favour large dipoles more than r²SCAN's do, so it probably exaggerates differences between layers. The slab's free faces can set its gap. The melt's height is fixed by an assumed volume for each oxide, which the added thickness mostly repeats.", "note": "This is one small glass. Its step scatters from glass to glass by 0.6 to 1.2 V, depending on the layer, so only the mean of many is a prediction. A state's shares are as the DFT code divides it among the atoms, and another division would give other shares.", "zero_of_the_shifts": "The blank only adds HfO₂ to HfO₂, which should shift nothing, yet its vacuum step lies 0.21 ± 0.05 V from that of the stack with no layer, for an unknown cause. So the zero of these shifts is unsure by about that much, and those from the blank were mostly more negative than the measured ones.", "threshold_shift_of_all_cells_V": {"mean": -0.871, "standard_error": 0.087, "cells": 127, "mean_from_the_stack_with_no_layer": -0.658}, "r2SCAN": {"vacuum_step_hafnia_less_silica_eV": 0.014, "slab_gap_eV": 3.987, "highest_filled_state_shares": {"Si": 0.0, "O": 0.94, "Hf": 0.04, "Ba": 0.02}, "lowest_empty_state_shares": {"Si": 0.16, "O": 0.68, "Hf": 0.1, "Ba": 0.05}, "threshold_shift_V": -1.726, "largest_force_left_eV_per_angstrom": 0.189, "dopants": {"Ba": {"effective_coordination_number": 5.35, "oxygen_bond_angstrom": 2.702, "share_of_its_oxygens_on_Si": 0.39, "share_of_its_oxygens_on_Hf": 0.72}}, "Si_O_Si_bridges": 46, "oxygens_on_one_Si": 4, "O_O_bonds": 0}, "structure_from_the_learned_potentials": {"cell_angstrom": [10.5, 10.5, 29.0], "elements": "Si O Si O O O O Si Si Si O Si Si O O O O O Si O O O Si Si O O Si O O Si Si O Si O O O O O Si O O Si O O O O O Si Si O O O O Si Si O O O O O O Si Si O O O O Si O Si O O O Hf Hf O Hf Hf O Hf Hf O O O O O O O O O Hf Hf Hf O O O O O O O Hf Hf Hf Hf O O O O Hf O O O Hf O O Hf O O O O O Hf O O O O O Hf O O O O Hf O Hf Hf Hf Hf O O O O O Hf O O O Ba Ba Ba O Ba", "tags": "11111001000011011001110101010110000100111000010100101100000111001011101122211121121121111122211112121112121211111212221211212212111211111211122111111111", "positions_angstrom": [[6.298, 6.919, 9.929], [10.107, 9.515, 13.112], [1.604, 4.495, 10.865], [3.539, 1.613, 12.43], [7.149, 0.46, 10.035], [4.228, 0.771, 6.353], [3.615, 0.023, 8.707], [10.179, 6.531, 10.432], [8.544, 1.323, 6.469], [1.654, 8.799, 6.973], [7.317, 7.693, 6.45], [6.32, 3.353, 6.505], [8.045, 5.696, 12.08], [7.301, 3.18, 10.351], [10.498, 6.438, 8.894], [6.726, 6.303, 11.376], [9.062, 5.442, 10.832], [3.289, 8.769, 6.804], [4.272, 9.977, 7.322], [6.453, 8.505, 10.021], [1.033, 1.326, 12.928], [7.742, 4.202, 12.741], [1.027, 1.058, 6.184], [5.925, 3.04, 9.51], [3.034, 5.487, 8.37], [4.904, 2.074, 10.292], [7.544, 6.204, 7.092], [9.81, 7.955, 11.013], [8.376, 9.32, 8.333], [4.994, 1.394, 11.755], [7.601, 2.81, 11.892], [3.107, 3.1, 7.479], [0.102, 6.146, 7.314], [7.594, 2.522, 5.92], [7.888, 10.376, 6.053], [9.062, 2.102, 11.972], [9.104, 5.886, 6.786], [1.35, 9.315, 8.515], [2.239, 0.589, 12.062], [9.616, 10.404, 10.422], [1.064, 6.017, 11.125], [2.081, 4.222, 8.014], [1.308, 1.248, 7.79], [0.946, 4.78, 7.007], [2.177, 1.953, 5.406], [0.897, 3.628, 12.007], [8.712, 1.345, 8.113], [6.612, 9.749, 10.99], [7.343, 9.203, 7.053], [6.665, 4.953, 6.512], [7.032, 1.188, 16.625], [1.139, 9.95, 5.926], [5.266, 10.293, 11.676], [3.994, 5.409, 9.677], [8.544, 0.18, 9.237], [5.803, 9.532, 7.445], [6.145, 2.661, 7.983], [0.892, 7.412, 6.665], [7.179, 6.339, 8.671], [6.308, 2.029, 12.514], [1.341, 3.814, 9.422], [10.441, 2.5, 12.752], [2.012, 0.276, 8.901], [4.918, 3.121, 5.668], [3.208, 4.773, 10.979], [10.025, 1.533, 5.824], [1.872, 0.719, 10.459], [9.4, 9.378, 11.721], [5.277, 4.496, 9.451], [3.613, 2.255, 6.179], [4.67, 6.845, 9.855], [7.772, 9.4, 12.066], [2.078, 9.739, 21.745], [9.084, 8.068, 22.875], [0.345, 5.631, 21.267], [5.535, 9.746, 17.992], [9.08, 2.723, 20.671], [0.356, 3.335, 17.81], [9.094, 4.642, 21.773], [0.427, 6.54, 16.805], [5.518, 7.873, 19.083], [7.335, 6.823, 23.003], [3.177, 6.211, 15.162], [9.039, 9.981, 17.916], [5.583, 1.676, 22.45], [3.821, 8.955, 19.552], [0.421, 8.277, 15.752], [7.407, 6.338, 19.337], [1.708, 4.736, 17.167], [1.856, 2.152, 18.75], [3.826, 0.34, 22.282], [7.327, 0.34, 22.294], [5.582, 8.076, 22.869], [3.864, 6.316, 19.296], [3.86, 3.7, 20.261], [10.02, 3.098, 14.165], [2.25, 7.313, 17.424], [3.837, 9.262, 23.585], [8.931, 7.208, 17.276], [9.085, 1.672, 22.466], [0.255, 0.48, 18.544], [9.08, 4.817, 14.738], [3.855, 0.337, 18.524], [3.845, 5.635, 21.266], [0.302, 6.518, 19.166], [2.084, 1.676, 22.448], [7.348, 3.681, 20.355], [2.074, 7.169, 21.069], [3.702, 5.811, 16.985], [3.708, 1.151, 20.449], [0.263, 9.088, 19.544], [5.504, 1.762, 18.801], [2.119, 2.745, 20.662], [5.595, 4.648, 21.762], [7.294, 8.92, 19.471], [0.324, 0.338, 22.292], [5.576, 7.168, 21.063], [3.835, 6.821, 23.006], [9.317, 2.143, 18.71], [0.33, 9.258, 23.594], [3.936, 1.206, 16.696], [7.233, 0.326, 18.456], [7.324, 9.261, 23.594], [7.326, 5.342, 15.403], [2.094, 4.646, 21.764], [0.335, 6.817, 23.012], [7.424, 1.131, 20.416], [7.35, 5.632, 21.265], [0.331, 3.818, 20.05], [0.449, 1.646, 16.724], [6.567, 3.935, 17.84], [5.584, 9.741, 21.733], [5.546, 2.506, 16.909], [2.03, 10.02, 18.041], [7.384, 5.581, 17.358], [9.069, 8.007, 19.15], [5.598, 2.76, 20.687], [2.081, 8.071, 22.874], [9.441, 4.633, 16.88], [4.332, 4.016, 16.296], [0.31, 1.182, 20.504], [9.088, 7.165, 21.067], [9.078, 9.735, 21.748], [2.025, 8.081, 19.221], [2.525, 9.702, 12.719], [5.602, 6.773, 17.33], [0.327, 5.697, 14.944], [2.42, 3.85, 14.674], [8.6, 9.097, 15.291], [1.948, 10.425, 15.428], [8.776, 6.392, 13.311], [1.498, 7.5, 13.441]]}, "structure_after_r2SCAN": {"cell_angstrom": [10.5, 10.5, 29.0], "elements": "Si O Si O O O O Si Si Si O Si Si O O O O O Si O O O Si Si O O Si O O Si Si O Si O O O O O Si O O Si O O O O O Si Si O O O O Si Si O O O O O O Si Si O O O O Si O Si O O O Hf Hf O Hf Hf O Hf Hf O O O O O O O O O Hf Hf Hf O O O O O O O Hf Hf Hf Hf O O O O Hf O O O Hf O O Hf O O O O O Hf O O O O O Hf O O O O Hf O Hf Hf Hf Hf O O O O O Hf O O O Ba Ba Ba O Ba", "tags": "11111001000011011001110101010110000100111000010100101100000111001011101122211121121121111122211112121112121211111212221211212212111211111211122111111111", "positions_angstrom": [[6.313, 6.936, 9.937], [10.137, 9.421, 13.04], [1.59, 4.507, 10.872], [3.499, 1.658, 12.407], [7.139, 0.465, 10.01], [4.228, 0.771, 6.353], [3.615, 0.023, 8.707], [10.127, 6.492, 10.423], [8.544, 1.323, 6.469], [1.654, 8.799, 6.973], [7.317, 7.693, 6.45], [6.32, 3.353, 6.505], [8.086, 5.658, 12.038], [7.276, 3.169, 10.376], [10.498, 6.438, 8.894], [6.776, 6.339, 11.375], [9.044, 5.341, 10.752], [3.289, 8.769, 6.804], [4.272, 9.977, 7.322], [6.437, 8.524, 10.009], [0.974, 1.338, 12.942], [7.643, 4.24, 12.762], [1.027, 1.058, 6.184], [5.915, 3.036, 9.516], [3.034, 5.487, 8.37], [4.883, 2.068, 10.276], [7.544, 6.204, 7.092], [9.652, 7.922, 10.898], [8.376, 9.32, 8.333], [4.954, 1.404, 11.75], [7.558, 2.833, 11.932], [3.107, 3.1, 7.479], [0.102, 6.146, 7.314], [7.594, 2.522, 5.92], [7.888, 10.376, 6.053], [9.021, 2.139, 12.038], [9.104, 5.886, 6.786], [1.35, 9.315, 8.515], [2.195, 0.625, 12.075], [9.614, 10.408, 10.416], [1.021, 6.022, 11.128], [2.081, 4.222, 8.014], [1.308, 1.248, 7.79], [0.946, 4.78, 7.007], [2.177, 1.953, 5.406], [0.895, 3.62, 11.995], [8.712, 1.345, 8.113], [6.598, 9.769, 10.981], [7.343, 9.203, 7.053], [6.665, 4.953, 6.512], [7.043, 1.233, 16.626], [1.139, 9.95, 5.926], [5.25, 10.309, 11.668], [3.993, 5.417, 9.68], [8.544, 0.18, 9.237], [5.803, 9.532, 7.445], [6.145, 2.661, 7.983], [0.892, 7.412, 6.665], [7.179, 6.339, 8.671], [6.254, 2.048, 12.531], [1.35, 3.821, 9.422], [10.417, 2.552, 12.79], [2.012, 0.276, 8.901], [4.918, 3.121, 5.668], [3.193, 4.806, 10.979], [10.025, 1.533, 5.824], [1.858, 0.723, 10.456], [9.375, 9.337, 11.682], [5.265, 4.492, 9.445], [3.613, 2.255, 6.179], [4.682, 6.843, 9.872], [7.755, 9.427, 12.058], [2.111, 9.914, 21.783], [9.117, 8.243, 22.913], [0.378, 5.806, 21.304], [5.553, 9.946, 18.077], [9.093, 2.902, 20.711], [0.397, 3.517, 17.877], [9.127, 4.817, 21.81], [0.488, 6.694, 16.869], [5.539, 8.077, 19.14], [7.368, 6.998, 23.041], [3.233, 6.312, 15.197], [9.106, 10.157, 17.985], [5.615, 1.851, 22.487], [3.847, 9.168, 19.617], [0.434, 8.341, 15.71], [7.422, 6.5, 19.36], [1.76, 4.917, 17.242], [1.915, 2.316, 18.812], [3.858, 0.515, 22.32], [7.359, 0.515, 22.331], [5.615, 8.251, 22.906], [3.884, 6.524, 19.333], [3.893, 3.895, 20.298], [10.021, 3.225, 14.172], [2.29, 7.512, 17.448], [3.87, 9.437, 23.623], [9.049, 7.404, 17.407], [9.118, 1.847, 22.503], [0.306, 0.666, 18.596], [9.178, 5.006, 14.809], [3.869, 0.554, 18.545], [3.878, 5.81, 21.303], [0.37, 6.703, 19.226], [2.117, 1.851, 22.485], [7.365, 3.878, 20.319], [2.106, 7.344, 21.106], [3.736, 5.988, 17.034], [3.795, 1.36, 20.487], [0.337, 9.292, 19.625], [5.561, 2.041, 18.779], [2.158, 2.929, 20.722], [5.628, 4.824, 21.8], [7.333, 9.104, 19.51], [0.357, 0.513, 22.33], [5.608, 7.343, 21.1], [3.867, 6.996, 23.044], [9.358, 2.316, 18.744], [0.363, 9.433, 23.631], [3.965, 1.341, 16.675], [7.294, 0.493, 18.478], [7.357, 9.436, 23.632], [7.695, 6.166, 15.42], [2.127, 4.821, 21.802], [0.368, 6.992, 23.05], [7.438, 1.324, 20.45], [7.383, 5.807, 21.303], [0.36, 3.996, 20.092], [0.545, 1.87, 16.763], [6.9, 4.057, 17.355], [5.616, 9.916, 21.771], [5.618, 2.624, 16.882], [2.068, 10.196, 18.071], [7.459, 5.87, 17.376], [9.14, 8.237, 19.235], [5.623, 2.938, 20.736], [2.114, 8.246, 22.912], [9.533, 4.847, 16.914], [4.343, 4.166, 16.45], [0.335, 1.374, 20.548], [9.12, 7.34, 21.105], [9.111, 9.91, 21.786], [2.083, 8.26, 19.27], [2.536, 9.756, 12.743], [5.632, 6.951, 17.38], [0.426, 5.777, 14.967], [2.443, 3.879, 14.851], [8.51, 8.873, 15.198], [1.916, 10.482, 15.476], [8.975, 6.342, 13.157], [1.591, 7.513, 13.434]]}, "run_times": ["melt and quench of 2 cells with the learned potential PET-MAD, 64 runs (152 atoms): 2,449 to 5,325 s each on 4 vCPUs (AMD EPYC, Intel Xeon).", "r²SCAN relaxation, 127 runs (152 atoms): 85 to 1,193 s each on 16 vCPUs (AMD EPYC, Intel Xeon).", "HSE06 single point, 4 runs (152 atoms): 328 to 542 s each on 16 vCPUs (AMD EPYC)."]}